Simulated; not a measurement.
{"formula": "BiN2F3", "space_group": "P2_1/m", "property": "phonon spectrum", "method": {"name": "harmonic phonons by finite displacements in r²SCAN+rVV10", "program": "Our DFT code for the forces and phonopy 4.13 for the dynamical matrices, with our own scripts for the force constants, their interpolation and the sums", "known_error": "In our tests of r²SCAN, 11 of 136 crystals with a measured structure had an imaginary mode, and in 7 crystals whose lowest mode was at 20i to 73i cm⁻¹, VASP's lay within 9 cm⁻¹ of it. Those tests had phonopy's usual interpolation, and not this one, which hasn't been tested against measurement. It's least sure for the softest sound waves, which it can make too stiff or too soft, above all in layers, chains or molecules."}, "notes": ["The LO–TO splitting is from Born charges and ε∞ found by perturbation theory in our DFT code with r²SCAN.", "The zone's boundary is listed only where a wave doubles the cell.", "A negative frequency is an imaginary one.", "Wavevectors q are in the reciprocal axes of the conventional cell.", "The vibrations are calculated without spin–orbit coupling, which can shift them with such heavy atoms.", "The remaining notes are on the crystal's structure and ground state.", "Without spin–orbit coupling, the gap in r²SCAN+rVV10 of a compound of Pb, Bi or Po can be far wider than the real one, as it is in PbTe and Bi₂Te₃.", "With spin–orbit coupling a gap in r²SCAN+rVV10 is usually too narrow, so it needn't be nearer the real one than the gap without."], "caution": "Some of these results are doubtful; see the notes after them.", "structure": {"cell": {"a": 4.421, "b": 7.145, "c": 6.659, "beta": 86.03}, "sites": [["Bi", "2e", -0.0869, 0.25, 0.0629], ["N", "2e", 0.257, 0.25, 0.4631], ["N", "2e", 0.4801, 0.25, 0.5246], ["F", "2e", 0.399, 0.25, -0.0042], ["F", "4f", -0.0654, 0.0556, 0.8206]], "relaxed_in": "r²SCAN+rVV10", "starting_structure": "a calculated one from the Alexandria database"}, "values": {"has_imaginary_modes": null, "highest_frequency_cm-1": 2406, "optical_frequencies_at_gamma_cm-1": [30, 42, 55, 61, 69, 77, 77, 85, 86, 98, 105, 105, 117, 128, 130, 134, 141, 164, 196, 199, 202, 204, 249, 286, 288, 308, 311, 355, 404, 433, 489, 2406, 2406], "frequencies_at_zone_boundary_cm-1": {"q = (1/2, 0, 1/2)": [-23, 32, 38, 41, 42, 56, 57, 64, 78, 91, 94, 104, 104, 109, 115, 120, 120, 136, 144, 144, 145, 163, 232, 236, 249, 255, 284, 303, 358, 394, 419, 429, 493, 519, 2405, 2406], "q = (1/2, 0, 0)": [-21, 28, 35, 43, 53, 60, 61, 64, 82, 88, 90, 102, 104, 111, 116, 117, 121, 130, 142, 144, 147, 164, 232, 235, 252, 255, 282, 303, 356, 395, 417, 431, 494, 518, 2405, 2406], "q = (0, 0, 1/2)": [11, 18, 28, 32, 46, 54, 68, 69, 75, 80, 80, 83, 94, 100, 107, 113, 121, 133, 136, 142, 169, 196, 202, 202, 207, 249, 288, 290, 311, 317, 357, 406, 431, 510, 2406, 2406], "q = (0, 1/2, 0)": [14, 14, 28, 28, 46, 46, 70, 70, 80, 80, 85, 85, 100, 100, 116, 116, 127, 127, 150, 150, 187, 187, 204, 204, 256, 256, 298, 298, 304, 304, 417, 417, 470, 470, 2406, 2406], "q = (0, 1/2, 1/2)": [24, 24, 33, 33, 46, 46, 67, 67, 79, 79, 83, 83, 99, 99, 113, 113, 129, 129, 149, 149, 189, 189, 207, 207, 254, 254, 296, 296, 300, 300, 408, 408, 465, 465, 2406, 2406], "q = (1/2, 1/2, 1/2)": [40, 40, 44, 44, 55, 55, 72, 72, 83, 83, 92, 92, 106, 106, 108, 108, 120, 120, 147, 147, 194, 194, 238, 238, 245, 245, 291, 291, 395, 395, 412, 412, 506, 506, 2406, 2406], "q = (1/2, 1/2, 0)": [43, 43, 47, 47, 66, 66, 73, 73, 82, 82, 90, 90, 105, 105, 107, 107, 118, 118, 145, 145, 193, 193, 237, 237, 246, 246, 291, 291, 394, 394, 413, 413, 506, 506, 2406, 2406]}, "dispersion_cm-1": {"(ζ, 0, 0)": {"ζ = 0": [0, 0, 0, 30, 42, 55, 61, 70, 77, 77, 85, 86, 98, 105, 105, 117, 128, 130, 134, 141, 192, 196, 202, 204, 204, 249, 288, 299, 311, 355, 404, 433, 449, 492, 2406, 2406], "ζ = 1/4*": [10, 21, 34, 41, 60, 65, 71, 72, 74, 80, 91, 93, 101, 104, 111, 119, 124, 128, 137, 144, 159, 174, 218, 222, 236, 252, 287, 304, 356, 367, 402, 432, 473, 501, 2405, 2406], "ζ = 1/2": [-21, 28, 35, 43, 53, 60, 61, 64, 82, 88, 90, 102, 104, 111, 116, 117, 121, 130, 142, 144, 147, 164, 232, 235, 252, 255, 282, 303, 356, 395, 417, 431, 494, 518, 2405, 2406]}, "(0, ζ, 0)": {"ζ = 0": [0, 0, 0, 31, 42, 55, 61, 69, 77, 81, 85, 86, 98, 105, 105, 117, 128, 130, 134, 165, 196, 199, 199, 204, 249, 262, 286, 288, 308, 311, 404, 433, 449, 489, 2406, 2406], "ζ = 1/4*": [7, 10, 24, 36, 41, 52, 56, 70, 72, 84, 86, 97, 99, 100, 108, 121, 126, 128, 132, 163, 189, 195, 202, 205, 251, 260, 290, 293, 306, 309, 407, 428, 455, 484, 2406, 2406], "ζ = 1/2": [14, 14, 28, 28, 46, 46, 70, 70, 80, 80, 85, 85, 100, 100, 116, 116, 127, 127, 150, 150, 187, 187, 204, 204, 256, 256, 298, 298, 304, 304, 417, 417, 470, 470, 2406, 2406]}, "(0, 0, ζ)": {"ζ = 0": [0, 0, 0, 30, 42, 55, 61, 70, 77, 77, 85, 86, 98, 105, 105, 117, 129, 130, 134, 141, 165, 196, 201, 202, 204, 249, 288, 291, 311, 320, 355, 404, 433, 512, 2406, 2406], "ζ = 1/4*": [8, 13, 19, 31, 44, 55, 65, 69, 76, 78, 82, 85, 98, 101, 107, 115, 124, 132, 135, 142, 167, 196, 201, 202, 205, 249, 288, 291, 311, 319, 356, 405, 432, 511, 2406, 2406], "ζ = 1/2": [11, 18, 28, 32, 46, 54, 68, 69, 75, 80, 80, 83, 94, 100, 107, 113, 121, 133, 136, 142, 169, 196, 202, 202, 207, 249, 288, 290, 311, 317, 357, 406, 431, 510, 2406, 2406]}}, "density_of_states": {"bin_width_cm-1": 200, "percent_of_modes": [60, 23, 10, 0, 0, 0, 0, 0, 0, 0, 0, 0, 6], "percent_imaginary": 0.2}, "mean_frequency_cm-1": null, "zero_point_energy_meV_per_atom": null, "vibrational_entropy_J_per_K_mol_atoms": null, "isochoric_heat_capacity_J_per_K_mol_atoms": null}, "ground_state": {"method": "r²SCAN+rVV10", "program": "our DFT code", "energy_above_hull_meV_per_atom": 102, "magnetic_order": "none"}, "notes_on_the_results": {"notes": ["The force constants are from frozen waves at 8 distinct wavevectors, on a superlattice that is at least 8 Å across. One more wave was calculated, where the interpolation was imaginary. 2 further waves were calculated apart, and the interpolation doesn't use them.", "For the interpolation, each force constant, apart from the dipoles' part, which is summed by Ewald's method, is shared among its pair's periodic images, with weights that fall as the seventh power of their distance, and the shares are then adjusted to meet Born and Huang's conditions of rotational invariance and zero stress. That leaves the modes at the superlattice's own wavevectors as they were calculated.", "Calculated apart, the lowest mode is 22i cm⁻¹ at q = (1/2, 0, 1/4), where the interpolation gives 22i, and 18 cm⁻¹ at q = (1/5, 1/5, 0), where the interpolation gives 16, and 18 cm⁻¹ at q = (1/4, 1/4, 1/2), where the interpolation gives 17.", "It isn't settled whether any mode is imaginary. The lowest calculated mode is 23i cm⁻¹ at q = (1/2, 0, 1/2). That mode's stiffness is within the calculation's noise of zero. It has 77% of its kinetic energy on F and 22% on N. F moves furthest.", "The optical frequencies at Γ are without the shift of the longitudinal modes, which takes none above the highest.", "The sums over the modes don't count as values, since they need every mode to be real, which is in doubt. With every imaginary mode, which is 0.2% of all, taken as a real one of the same size, the sums over the zone give a mean frequency of 302 cm⁻¹, a zero-point energy of 56.2 meV per atom, and at 298 K an entropy of 35.3 and a heat capacity of 21.6 J/(K·mol of atoms). The lowest gap in the spectrum runs from 264 to 280 cm⁻¹.", "The dispersion's lines are in the reciprocal axes of the conventional cell, and run from Γ up to the wave that doubles the primitive cell. A point with * is interpolated, which is least sure for the lowest branches, and can make a real mode imaginary, or an imaginary one real. At ζ = 0 the longitudinal modes have their shift for that direction. On a superlattice under 10 Å across, a low mode with * can be off by half or more, as one was in our test of HfVGe. Here the interpolation may well make the lowest modes too soft.", "The remaining notes are on the crystal's structure and ground state.", "The crystal's relaxation moved far from the starting structure."]}, "run_times": {"this_property": ["Our DFT code, r²SCAN+rVV10 single point, 26 runs (12 atoms): from 11 s to 23 s (both of those: 64 k-points) on 4 vCPUs (AMD EPYC), summing to 7.1 min.", "Our DFT code, r²SCAN+rVV10 single point, 116 runs: from 6 s (24 atoms, 32 k-points) to 49 s (60 atoms, 12 k-points) on 16 vCPUs (AMD EPYC), summing to 33 min.", "Our DFT code, r²SCAN DFPT permittivity and Born charges with their ground state (12 atoms, 48 k-points, further k-points of its own for the field's response): 11 s on 16 vCPUs (AMD EPYC).", "phonopy, phonon spectrum and thermal properties from given force constants (12 atoms): 4 s on 4 vCPUs (Intel Xeon).", "phonopy, phonon spectrum and thermal properties from given force constants (12 atoms): 25 s on 1 vCPU (Intel Xeon).", "phonopy, phonon density of states from given force constants (12 atoms): 7 s on 1 vCPU (Intel Xeon).", "phonopy, phonon dispersion from given force constants (12 atoms): 1 s on 1 vCPU (Intel Xeon).", "Together these used 9.2 vCPU-hours."]}}